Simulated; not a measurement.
{"formula": "TlTaOCl4", "space_group": "C2", "property": "refractive index and optical absorption", "method": {"name": "r²SCAN+rVV10 by independent particles, moved to HSE06's gap, without excitons, local fields, phonons or spin–orbit coupling", "program": "dft", "known_error": "In our tests on 54 crystals with direct gaps over 1.2 eV, it missed the refractive index measured below the gap by 3% on average, while Abbe numbers were about a quarter too high, and absorption near the edge was often only half the measured."}, "notes": ["Local fields would lower the index and the absorption most for light polarised perpendicular to its layers. In our tests on four layered semiconductors, that index less the one within the layers was 0.2 to 0.6 too high, so a large birefringence may be half the real one, and a small one many times too small or of the wrong sign. If p, d or f levels of Tl form a band edge, spin–orbit coupling mixes them, which can shrink the spread between polarisations.", "The onsets share the error of HSE06's gap. In our tests on 25 oxides of early transition metals to which it gave 2 to 4 eV, HSE06 missed the measured gap, mostly an edge of absorption, by 0.4 eV on average, and was usually too wide.", "In our tests on five halides of Tl or Pb, HSE06's gap with the coupling was 0.4 to 1.0 eV narrower than the measured one.", "Coordinates of k are in the reciprocal axes of the conventional cell.", "The remaining notes are on the crystal's structure and ground state.", "The gap of a halide in r²SCAN+rVV10 is typically 25 to 35% too narrow, by our tests."], "caution": "Some of these results are doubtful; see the notes after them.", "structure": {"cell": {"a": 12.153, "b": 3.886, "c": 7.4, "beta": 108.68}, "sites": [["Tl", "2a", 0, 0, 0], ["Ta", "2b", 0, 0.471, 0.5], ["O", "2b", 0, -0.0008, 0.5], ["Cl", "4c", 0.1419, 0.5071, 0.3412], ["Cl", "4c", 0.1489, 0.5068, 0.8034]], "relaxed_in": "r²SCAN+rVV10", "starting_structure": "a calculated one from the Open Quantum Materials Database"}, "values": {"refractive_index_at_long_wavelengths": 2.11, "electronic_permittivity": 4.46, "refractive_index_at_589_nm": 2.2, "refractive_index_at_589_nm_by_polarisation": {"perpendicular to the bc plane": 2.15, "along b": 2.17, "along c": 2.29}, "birefringence_at_long_wavelengths": 0.107, "birefringence_at_589_nm": 0.143, "abbe_number": 15, "onset_of_direct_absorption_at_1_per_μm_eV": 3.54, "onset_above_band_gap_eV": 0.5, "onset_of_direct_absorption_at_10_per_μm_eV": 3.74, "direct_absorption_at_589_nm_per_μm": 0, "efficiency_of_an_ideal_solar_cell_0.5_μm_thick_by_direct_absorption_percent": 0.9}, "ground_state": {"method": "r²SCAN+rVV10", "program": "dft", "energy_above_hull_meV_per_atom": 0, "magnetic_order": "none"}, "notes_on_the_results": {"notes": ["Every transition is moved up by 0.69 eV, which makes the least direct gap 3.52 eV, as in HSE06. The band gap in HSE06 is 3.04 eV, and without phonons nothing is absorbed between the two.", "The transition across r²SCAN+rVV10's least direct gap, at the zone-boundary point k = (0, 0, 0.5), is allowed: its Kane energy 2|p|²/m is 1.07 eV, as a mean over polarisations.", "Some polarisation reaches 1 per μm at 3.52 eV, and at 3.74 eV all of them do, a spread of 0.22 eV. The first polarisation lies at 13° from c and the last nearly perpendicular to the bc plane, 85° apart.", "Up to 11 eV, the mean ε₂, smoothed by 0.1 eV, has peaks of 3.0 at 3.9 eV, 5.7 at 5.0 eV and 6.1 at 7.4 eV.", "Sunlight (AM1.5G) offers 1.6 mA/cm² above the band gap of 3.04 eV, of which a film 500 nm thick on a mirror, with no reflection at its front, absorbs 0.4 by direct transitions. With only the radiative loss of a perfect absorber with that gap, a film's efficiency would be 0.9%. With so indirect a gap a real film also absorbs with a phonon's help, as silicon does, and could be far more efficient.", "Spin–orbit coupling, which is left out, narrows the least direct gap by 0.11 eV, and may move the onsets by as much."]}, "run_times": {"this_property": ["HSE06 single point with band energies (7 atoms, 60 k-points, bands at 5 k-points): 19 s on 16 vCPUs (Intel Xeon).", "r²SCAN+rVV10 single point with independent-particle optics (7 atoms, 108 k-points, 67 bands, k·p interpolation between the k-points): 1.9 min on 4 vCPUs (Intel Xeon).", "r²SCAN+rVV10 single point with independent-particle optics (7 atoms, 108 k-points, 1 k-point for the optics, 20 empty bands): 62 s on 4 vCPUs (Intel Xeon).", "Together these used 17 vCPU-minutes."]}}